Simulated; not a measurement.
{"formula": "BaNd2CuO5", "space_group": "P4/mbm", "property": "the electronic and static permittivities, Born charges and optical vibrations at Γ", "method": {"name": "the dielectric response, starting from the crystal as relaxed in revPBE+D3", "program": "our DFT code", "run_in": "revPBE+D3", "as_run": ["Our DFT code calculated the response to a field and the vibrations at Γ by perturbation theory in revPBE+D3, for the relaxed crystal, in its magnetic order."], "by_quantity": ["birefringence: revPBE+D3, of the electrons alone, at long wavelengths; in size", "refractive index: revPBE+D3, of the electrons alone, at long wavelengths"], "in_general": "Perturbation theory gives the electronic permittivity and, except in most magnets, the Born charges. Where it can't take the ground state's functional, another stands in. Harmonic vibrations give the ions' part. Against measurements, r²SCAN's electronic permittivity was typically 5% off (HSE06's 2%), at worst 31% high or 66% low, and the top frequency 3%. Across 120 crystals, r²SCAN's static permittivity was typically 4% off below 20, and 21% above. Our DFT code gives the electrons' response and force constants. A repeat uses VASP. Our own scripts take slopes where runs give only forces or Berry phases, impose symmetry and sum rules, find the modes, and apply Gonze and Lee's formulas.", "caveats": ["Our PAW files hold the 4f electrons of Nd in the core, as those of a trivalent ion, so its 4f moments and levels are left out unless a method treats that shell by name."]}, "notes": ["Our DFT code calculated the response to a field and the vibrations at Γ by perturbation theory in revPBE+D3, for the relaxed crystal, in its magnetic order."], "structure": {"cell": {"a": 6.711, "c": 5.841}, "sites": [["Ba", "2a", 0, 0, 0], ["Nd", "4h", 0.1722, 0.6722, 0.5], ["Cu", "2d", 0, 0.5, 0], ["O", "2b", 0, 0, 0.5], ["O", "8k", 0.3596, 0.8596, 0.2416]], "relaxed_in": "revPBE+D3", "starting_structure": "a measured one from the Crystallography Open Database"}, "values": {"electronic_permittivity": 5.51, "static_permittivity": 23.2, "refractive_index": 2.348, "birefringence": 0.107, "lowest_optical_vibration_at_Γ_in_cm⁻¹": 85, "highest_vibration_at_Γ_without_the_longitudinal_shift_in_cm⁻¹": 633, "highest_vibration_at_Γ_with_the_longitudinal_shift_in_cm⁻¹": 633}, "notes_on_the_results": {"notes": ["Electronic permittivity ε∞, with the ions held: 5.35 in the plane of a and b and 5.85 along c, with a mean of 5.51. Well below the gap and above the vibrations, the mean gives a refractive index of 2.348, and the birefringence is 0.107, with the higher index for a field along c.", "Born charges in e, as means over directions: Ba +2.84, Nd +4.13 (principal values +3.83, +3.83 and +4.74), Cu +1.40 (principal values +0.12, +1.66 and +2.43), O1 −2.71 (principal values −3.02, −3.02 and −2.09), O2 −2.45 (principal values −3.14, −2.11 and −2.10).", "Static permittivity, with the ions free and the cell held: 23.1 in the plane of a and b and 23.6 along c, with a mean of 23.2. Of the 17.7 that the ions add to the mean, 3.27 comes from the vibration at 143 cm⁻¹ (kinetic energy 67% Cu and 16% O), 3.17 from that at 232 cm⁻¹ (71% O and 26% Cu) and 3.14 from that at 99 cm⁻¹ (71% Ba and 13% O). The lowest vibration that adds 0.1 or more is at 92 cm⁻¹ (71% Ba and 26% Nd), and adds 0.79. The polar vibrations' mean frequency, weighted by what each adds and taken over inverse squares, is 152 cm⁻¹.", "Optical vibrations at Γ, without the longitudinal shift, run from 85 to 633 cm⁻¹, and number 51. The lowest one's kinetic energy is 91% Ba, and the highest one's 98% O. With the field that a long polar wave brings, the polar vibrations reach 621 cm⁻¹ at most, so the highest frequency is still the 633 of one that isn't polar."]}, "run_times": {"this_calculation": ["Our DFT code, revPBE+D3 DFPT Γ-point phonons, permittivity and Born charges with their ground state (18 atoms, 54 k-points, 360-point k-mesh for the field's response in a reduced basis, spin-polarised): 3.6 min on 16 vCPUs (AMD EPYC)."]}}